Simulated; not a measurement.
{"formula": "Mn2PdCuSb2", "space_group": "R3m", "property": "Bader charges", "method": {"name": "r²SCAN, with Bader's analysis of the density", "program": "our DFT code", "known_error": "In our tests on over 100 crystals, our DFT code's and VASP's mean charges of an element differed by 0.01 e in the median, and by about 0.3 e at most, in perchlorates, where our DFT code's match a calculation with all the electrons."}, "notes": ["Sites are numbered by element in the order of the structure's list, and are given only where an element's atoms differ by 0.05 e or more.", "A Bader charge is not an oxidation state: in a salt it's usually smaller, and in an alloy it also counts how the atoms share the space.", "Our own script averages the atoms' charges, and gives any maximum of the density on a bond between two like atoms of a non-metal or metalloid to those atoms.", "Electrons between the atoms, as in an electride, count as an atom's unless the density has a maximum there.", "The values leave out spin–orbit coupling.", "The remaining notes are on the crystal's structure and ground state.", "r²SCAN can give a metal moments that are too large, or that the real one lacks, and can choose the wrong order.", "r²SCAN's large moments on Mn made several metals' volumes over 5% too large in our tests."], "structure": {"cell": {"a": 4.346, "c": 21.388}, "sites": [["Mn", "3a", 0, 0, 0], ["Mn", "3a", 0, 0, 0.5], ["Pd", "3a", 0, 0, 0.6249], ["Cu", "3a", 0, 0, 0.1248], ["Sb", "3a", 0, 0, 0.2474], ["Sb", "3a", 0, 0, 0.7513]], "relaxed_in": "r²SCAN", "starting_structure": "a calculated one from the Alexandria database"}, "values": {"mean_charges_e": {"Mn": 0.89, "Pd": -0.91, "Cu": -0.39, "Sb": -0.24}, "charges_of_unlike_sites_e": {"Sb1": -0.13, "Sb2": -0.35}, "mean_basin_volumes_Å3": {"Mn": 13.8, "Pd": 20.3, "Cu": 15.3, "Sb": 26.7}}, "ground_state": {"method": "r²SCAN", "program": "our DFT code", "energy_above_hull_meV_per_atom": 3, "magnetic_order": "ferromagnetic"}, "run_times": {"this_property": ["Our DFT code, r²SCAN single point with Bader charges (6 atoms, 864 k-points, spin-polarised): 1.9 min on 4 vCPUs (Intel Xeon)."]}}